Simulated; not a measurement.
{"formula": "SmSbO4", "space_group": "P2_1/c", "property": "orbital make-up of the electronic states", "method": {"name": "r²SCAN, with Löwdin's projections of the states", "program": "our DFT code", "known_error": "In our tests on 61 crystals, our DFT code and VASP agreed within 0.05 eV on a centre and 1 point on a share nine times in ten, but another choice of orbitals often changes a share by 10 to 60% of itself, and typically moves a centre by 0.1 eV, or by 0.3 for an early metal's d and 0.7 for a metal's p."}, "notes": ["Our DFT code projects the states on free atoms' orbitals, made orthogonal by Löwdin's method, and our own script averages over energy, so counts and shares are approximate.", "A shell's centre is the mean energy of the middle 80% of its filled states, over all its element's atoms, and its marks are the means around their 10% and 90% points. Its count includes its share of the bonds, so a formally empty shell has one too.", "What a shell has below the lowest energy that is counted, as in the 2s bands of N, O and F, is left out, so its count can be short.", "Energies are from the valence-band top, and states are counted down to −12 eV, or −17 for Sb 5s. A shell may have gaps between its marks, so its centre is a mean and needn't be a level. Weight in a distant band can pull a mark far out, and the centre too.", "The shares of the highest filled and the lowest empty state are means over any states that are degenerate with them. Those within 0.3 eV can differ, since a flatter band nearby can outweigh that state.", "The rest of the states lies in shells that aren't named, such as most elements' outer s, or in no orbital, as between the atoms. Most metals' empty p shells aren't projected on, so their neighbours' counts and shares take in part of that weight.", "The d shell of Sm is wide enough to take in part of the neighbours' states, so its weight in the filled states can be too high.", "These states are calculated without spin–orbit coupling, which would split Sb 5p.", "The remaining notes are on the crystal's structure and ground state.", "Sm is calculated as trivalent, with its 4f electrons held in the core, so their moment and levels are left out. Its PAW file is pslibrary's, regenerated with an added f projector that was set by agreement with VASP.", "Sm's empty 4f level may really lie below the conduction band, and narrow the gap.", "The gap in r²SCAN is usually too narrow, unless a real 4f level lies inside it.", "The ground state's values with spin–orbit coupling are our DFT code's without it, plus the changes that VASP finds in r²SCAN, since our DFT code can't add it with our PAW files that hold 4f electrons in the core."], "caution": "The crystal's structure or ground state is in some doubt; see the notes after the results.", "values": {"filled_shells": {"Sm 5d": {"electrons_per_atom": 1.1, "centre_eV": -2.21, "lower_mark_eV": -4.4, "upper_mark_eV": -0.7}, "Sb 5s": {"electrons_per_atom": 0.7, "centre_eV": -7.75, "lower_mark_eV": -10.4, "upper_mark_eV": -4.7}, "Sb 5p": {"electrons_per_atom": 1.1, "centre_eV": -4.29, "lower_mark_eV": -6.3, "upper_mark_eV": -2.5}, "O 2p": {"electrons_per_atom": 5.0, "centre_eV": -1.86, "lower_mark_eV": -5.0, "upper_mark_eV": -0.3}}, "shares_within_0.3_eV_of_the_valence_band_top_percent": {"O 2p": 96, "Sm 5d": 2, "the rest": 2}, "shares_within_0.3_eV_of_the_conduction_band_bottom_percent": {"Sb 5s": 33, "O 2p": 33, "Sb 5p": 4, "Sm 5d": 1, "the rest": 29}, "shares_of_the_highest_filled_state_percent": {"O 2p": 97, "Sm 5d": 1, "the rest": 2}, "shares_of_the_lowest_empty_state_percent": {"Sb 5s": 32, "O 2p": 30, "Sb 5p": 3, "the rest": 35}}, "structure": {"cell": {"a": 7.641, "b": 5.447, "c": 7.596, "beta": 99.67}, "sites": [["Sm", "4e", 0.1478, 0.2251, 0.396], ["Sb", "4e", 0.3368, 0.731, 0.1966], ["O", "4e", 0.1183, 0.5224, 0.1735], ["O", "4e", 0.1742, 0.4996, 0.626], ["O", "4e", 0.3317, 0.6332, 0.9427], ["O", "4e", 0.4373, 0.0909, 0.8013]], "relaxed_in": "r²SCAN", "starting_structure": "a calculated one from the Materials Project"}, "ground_state": {"method": "r²SCAN", "program": "our DFT code", "energy_above_hull_meV_per_atom": 0, "magnetic_order_without_4f_moments": "none"}, "notes_on_the_results": {"notes": ["The remaining notes are on the crystal's structure and ground state.", "Learned potentials relaxed some other structures of this formula and put them higher, and DFT didn't calculate them, so one may still be lower."]}, "run_times": {"this_property": ["Our DFT code, r²SCAN single point with density of states (24 atoms, 80 k-points, 640-point k-mesh for the density of states): 57 s on 16 vCPUs (AMD EPYC)."]}}